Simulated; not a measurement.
{"formula": "ZnVAs2O7", "space_group": "P2_1/c", "property": "effective masses", "method": {"name": "r²SCAN+U without spin–orbit coupling or phonons, as the bare bands' conductivity masses, averaged over each edge's carriers at 300 K", "program": "The DFT code and BoltzTraP2 26.3.1"}, "notes": ["A carrier's mass is the harmonic mean over directions.", "The distance to the next band is the least at one k-point, among the states within 0.1 eV of the edge.", "A density-of-states mass is that of one band with both spins which would hold as many carriers.", "The moments are held in their order, which a real crystal may have lost at 300 K. Another order, even of nearly the same energy, can halve or double a heavy mass.", "Values are capped at 50 mₑ. A heavier mass is only rough, and the interpolation's noise can make it far too light.", "These masses can depend strongly on the U, and with the same U two codes differed by a quarter in one of our tests. Real carriers in such a crystal may hop as small polarons, which are left out.", "Coordinates of k are in the reciprocal axes of the conventional cell.", "The remaining notes are on the crystal's structure and ground state.", "r²SCAN+U can choose the wrong magnetic order, or give one to a crystal that really has none.", "A U can give moments to a compound with one d electron that really has none, as it does the metal SrVO₃, and VO₂, whose ions really pair."], "caution": "Some of these results are doubtful; see the notes after them.", "structure": {"cell": {"a": 7.893, "b": 7.854, "c": 10.849, "beta": 122.56}, "sites": [["Zn", "4e", 0.2397, 0.0502, 0.1026], ["V", "4e", 0.3048, 0.0617, 0.7106], ["As", "4e", 0.0373, 0.7079, 0.7331], ["As", "4e", 0.449, 0.6945, 0.03], ["O", "4e", 0.0328, 0.5496, 0.6262], ["O", "4e", 0.1429, 0.6175, 0.2134], ["O", "4e", 0.1962, 0.2202, 0.8023], ["O", "4e", 0.1738, 0.6622, 0.9179], ["O", "4e", 0.2418, 0.2011, 0.5795], ["O", "4e", 0.4455, 0.6, 0.6066], ["O", "4e", 0.4838, 0.5776, 0.18]], "relaxed_in": "r²SCAN+U (U = 1 eV on V)", "starting_structure": "a calculated one from the Materials Project"}, "values": {"electron_mass_mₑ": 9.5, "electron_masses_by_direction_mₑ": {"along b": 5.3, "at 7° from c": 12, "at 7° from the normal to the bc plane": 23}, "electron_density_of_states_mass_mₑ": 6.9, "effective_density_of_conduction_states_at_300_K_per_cm3": 4.5e+20, "conduction_bottom_at": "Γ", "distance_to_the_next_conduction_band_of_its_spin_eV": 0.0, "distance_to_the_conduction_bottom_of_the_other_spin_eV": 0.59, "hole_mass_mₑ": 10, "hole_masses_by_direction_mₑ": {"along a": 4.1, "along b": 33, "normal to the ab plane": "over 50"}, "hole_density_of_states_mass_mₑ": 8.5, "effective_density_of_valence_states_at_300_K_per_cm3": 6.2e+20, "valence_top_at": "zone-boundary point k = (0.5, 0, 0)", "distance_to_the_next_valence_band_of_its_spin_eV": 0.0, "distance_to_the_valence_top_of_the_other_spin_eV": 0.63}, "ground_state": {"method": "r²SCAN+U", "program": "dft", "energy_above_hull_meV_per_atom": 60, "magnetic_order": "ferromagnetic", "kind_of_order_is_decided_in_this_method": false}, "notes_on_the_results": {"notes": ["Holes, whose edge lies at the zone-boundary point k = (0.5, 0, 0): 4.11 mₑ along a, 33.3 along b and 51 normal to the ab plane, with a harmonic mean of 10.3. Their density-of-states mass, that of one band with both spins which would hold as many carriers as all their valleys do, is 8.53 mₑ. At the edge's own wavevector, the next band of its spin lies 0.04 eV lower. Among the states within 0.1 eV of the edge, that vertical distance falls to zero. The other spin's edge lies about 0.63 eV lower.", "HSE06 puts the valence top near k = (0.33, 0.33, −0.5), so the holes' masses may differ from these.", "The gap of these bands, 2.09 eV, is well under HSE06's, 3.59, but HSE06 can overstate the gaps of such compounds, so either may be the nearer.", "The remaining notes are on the crystal's structure and ground state.", "The magnetic order is undecided, since the lowest states are too close to rank with confidence."], "on_the_method": {"known_error": "We have no test on magnets or on bands as narrow as its electrons' and holes', whose masses depend strongly on the functional and the U, and whose real carriers often hop as small polarons."}}, "run_times": {"this_property": ["r²SCAN+U single point with band energies, 6 runs (44 atoms, 72 k-points, spin-polarised): from 28 s (bands at 1 k-point) to 5.5 min (bands at 320 k-points) on 16 vCPUs, summing to 14 min.", "BoltzTraP2, band interpolation and Boltzmann transport (44 atoms, 8 bands, 293 irreducible k-points): 4 s on 4 vCPUs (AMD EPYC).", "Together these used 3.8 vCPU-hours."]}}